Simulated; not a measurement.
{"formula": "CaYGa", "space_group": "Cmcm", "property": "orbital make-up of the electronic states", "method": {"name": "r²SCAN, with Löwdin's projections of the states", "program": "our DFT code", "known_error": "In our tests on 61 crystals, our DFT code and VASP agreed within 0.05 eV on a centre and 1 point on a share nine times in ten, but another choice of orbitals often changes a share by 10 to 60% of itself, and typically moves a centre by 0.1 eV, or by 0.3 for an early metal's d and 0.7 for a metal's p."}, "notes": ["Our DFT code projects the states on free atoms' orbitals, made orthogonal by Löwdin's method, and our own script averages over energy, so counts and shares are approximate.", "A shell's centre is the mean energy of the middle 80% of its filled states, over all its element's atoms, and its marks are the means around their 10% and 90% points. Its count includes its share of the bonds, so a formally empty shell has one too.", "Energies are from the Fermi level, and states are counted down to −17 eV. A shell may have gaps between its marks, so its centre is a mean and needn't be a level. Weight in a distant band can pull a mark far out, and the centre too.", "Densities of states are of both spins, and are converged to about 5%, except beside narrow peaks and in dips. Those at the Fermi level are averaged over about 0.1 eV, so beside a steep edge they take in its tail.", "The rest of the states lies in shells that aren't named, such as most elements' outer s, or in no orbital, as between the atoms. Most metals' empty p shells aren't projected on, so their neighbours' counts and shares take in part of that weight.", "The empty d shell of Ca is projected on for the shares, and not for the counts.", "The d shells of Ca and Y are wide enough to take in part of the neighbours' states, so their weight in the filled states and at the Fermi level can be too high."], "caution": "The crystal's structure or ground state is in some doubt; see the notes after the results.", "structure": {"cell": {"a": 4.298, "b": 20.719, "c": 4.066}, "sites": [["Ca", "4c", 0, 0.19, 0.25], ["Y", "4c", 0, 0.4278, 0.25], ["Ga", "4c", 0, 0.0391, 0.25]], "relaxed_in": "r²SCAN", "starting_structure": "a calculated one from the Alexandria database"}, "values": {"filled_shells": {"Y 4d": {"electrons_per_atom": 2.0, "centre_eV": -1.44, "lower_mark_eV": -5.3, "upper_mark_eV": -0.2}, "Ga 4s": {"electrons_per_atom": 1.2, "centre_eV": -6.18, "lower_mark_eV": -8.3, "upper_mark_eV": -2.5}, "Ga 4p": {"electrons_per_atom": 2.6, "centre_eV": -1.95, "lower_mark_eV": -5.5, "upper_mark_eV": -0.5}}, "states_at_the_fermi_level_per_eV_per_atom": 0.64, "mean_states_per_eV_per_atom_in_ranges_from_the_fermi_level": {"−1.5 to 0 eV": 0.78, "−0.3 to 0 eV": 0.74, "0 to 0.3 eV": 0.8, "0 to 1.5 eV": 0.89}, "shares_at_the_fermi_level_percent": {"Y 4d": 47, "Ca 3d": 27, "Ga 4p": 13, "Ga 4s": 1, "the rest": 12}, "states_at_the_fermi_level_per_eV_per_atom_of_its_element": {"Ca 3d": 0.52, "Y 4d": 0.91, "Ga 4s": 0.014, "Ga 4p": 0.25}}, "ground_state": {"method": "r²SCAN", "program": "our DFT code", "energy_above_hull_meV_per_atom": 56, "magnetic_order": "ferromagnetic", "kind_of_order_is_decided_in_this_method": false}, "notes_on_the_results": {"notes": ["Within 1.5 eV of the Fermi level the density of states, per eV and atom and averaged over about 0.1 eV, is highest (1.07) at +1.00 eV. Within 1.5 eV of the Fermi level it is lowest (0.56) at −1.30 eV.", "The remaining notes are on the crystal's structure and ground state.", "Another structure of this formula, one from Alexandria in space group Pnma, lies 35 meV per atom below the crystal.", "The magnetic order is undecided, since a rougher run with opposed spins, which are slight within the atomic spheres, ended near or below parallel spins and wasn't followed up. DFT often gives a metal weak moments that the real one lacks, so this one's may not be real."]}, "run_times": {"this_property": ["Our DFT code, r²SCAN single point with density of states, 2 runs (6 atoms, 9×9×9 k-mesh, 16×16×16 k-mesh for the density of states, spin-polarised): 2.1 to 2.8 min each on 16 vCPUs (AMD EPYC).", "Of these, the runs added for the analysis of the shells (methods run: r²SCAN) used 45 vCPU-minutes.", "Of these, the runs added for the analysis of the Fermi level (methods run: r²SCAN) used 34 vCPU-minutes.", "A calculation may also rest on runs that weren't added for it."]}}